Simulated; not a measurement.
{"formula": "Tl2Ba2Ca3Cu4O12", "space_group": "I4/mmm", "property": "Bader charges", "method": {"name": "r²SCAN+U (U = 3 eV on Cu), with Bader's analysis of the density", "program": "our DFT code", "known_error": "In our tests on over 100 crystals, our DFT code's and VASP's mean charges of an element differed by 0.01 e in the median, and by about 0.3 e at most, in perchlorates, where our DFT code's match a calculation with all the electrons."}, "notes": ["Sites are numbered by element in the order of the structure's list, and are given only where an element's atoms differ by 0.05 e or more.", "A Bader charge is not an oxidation state: in a salt it's usually smaller, and in an alloy it also counts how the atoms share the space.", "Our own script averages the atoms' charges, and gives any maximum of the density on a bond between two like atoms of a non-metal or metalloid to those atoms.", "The values leave out spin–orbit coupling.", "The remaining notes are on the crystal's structure and ground state.", "In our tests on ten oxides and oxychlorides of divalent Cu, the gap in r²SCAN with a U missed measured ones by 0.4 eV on average, and was from 1.0 too narrow to 0.4 too wide.", "r²SCAN+U can choose the wrong magnetic order, or give one to a crystal that really has none.", "Where Cu is beyond divalent, the gap and the moments can be false: r²SCAN with a U gave both to LaCuO₃, whose films are paramagnetic metals (Wang et al., arXiv:2504.07369, 2025)."], "caution": "The crystal's structure or ground state is in some doubt; see the notes after the results.", "structure": {"cell": {"a": 3.856, "c": 42.556}, "sites": [["Tl", "4e", 0, 0, 0.2766], ["Ba", "4e", 0, 0, 0.1556], ["Ca", "2a", 0, 0, 0], ["Ca", "4e", 0, 0, 0.0742], ["Cu", "4e", 0, 0, 0.3905], ["Cu", "4e", 0, 0, 0.4629], ["O", "4e", 0, 0, 0.2287], ["O", "4e", 0, 0, 0.3232], ["O", "8g", 0, 0.5, 0.037], ["O", "8g", 0, 0.5, 0.1106]], "relaxed_in": "r²SCAN+U (U = 3 eV on Cu)", "starting_structure": "a calculated one from the Materials Project"}, "values": {"mean_charges_e": {"Tl": 1.41, "Ba": 1.56, "Ca": 1.58, "Cu": 1.04, "O": -1.24}, "charges_of_unlike_sites_e": {"O1": -1.11, "O2": -1.14, "O3": -1.3, "O4": -1.28}, "mean_basin_volumes_Å3": {"Tl": 19.0, "Ba": 22.5, "Ca": 11.1, "Cu": 10.7, "O": 13.1}}, "ground_state": {"method": "r²SCAN+U", "program": "our DFT code", "energy_above_hull_meV_per_atom": 5, "magnetic_order": "antiferromagnetic"}, "notes_on_the_results": {"notes": ["The remaining notes are on the crystal's structure and ground state.", "The ground state's band edges weren't searched for again with spin–orbit coupling, so its gap with that may be too wide."]}, "run_times": {"this_property": ["Our DFT code, r²SCAN+U single point with Bader charges (46 atoms, 77 k-points, spin-polarised): 96 s on 16 vCPUs (AMD EPYC)."]}}